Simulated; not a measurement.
{"material": "ZrSi on BP(001)", "family": "semiconductors under one contact", "design": {"semiconductor": "BP", "face": "(001)", "contact": "ZrSi"}, "name": "ZrSi on BP(001)", "semiconductor": "BP", "semiconductor_face": "(001)", "contact": "ZrSi", "contact_structure": "FeB type", "contact_space_group": "Pnma", "spin": "none, so any magnetic order is left out", "terminating_element": null, "segregated_element": null, "method": "Periodic cells of alternating semiconductor and contact, each with two interfaces and its own orientation of the contact, which takes the strain. The learned potential PET-MAD chose each cell's endings and arrangement. Our DFT code then relaxed all but the semiconductor's middle in r²SCAN (PAW, 480 eV). A barrier joins r²SCAN's Fermi level to the bulk's HSE06 band edges through the electrostatic potential in that middle, with spin–orbit coupling in the valence edge. It and the interface energy are means of the cell's two interfaces. The interface energy is against the bulk semiconductor and the strained contact, whose strain energy is the learned potential's, at the chemical potentials given, which are in the middle of any range that is left free, and against the pure element for any added atoms. That with no reservoir has each cell at the potentials that favour it least, of those that the two crystals allow. A relaxation has settled once its forces are under 0.12 eV/Å and the next step promises under 0.03 eV, or once they are under 0.35 eV/Å and two steps have gained under 0.03 eV.", "check_against_measurements": {"summary": "The calculated electron barriers were compared with 84 published values, for cleanly laid metals and a few silicides on 16 semiconductors, and their difference between two semiconductors under one contact was 0.42 eV off (root mean square), or 0.38 eV without two partly finished cases. Diamond, SiC, GaN and ZnO were then set aside, as their barriers had been 0.6 to 1.2 eV off in separate checks of changing the contact, and on the other eleven it was 0.30 eV off, against 0.58 eV for predicting none, with barriers that were 0.16 eV too low on average, and nearly 0.4 eV on ZnS, ZnTe and CdTe. The difference between two contacts on one III–V crystal was worse than predicting none, and so was that between two nitrides or other such compounds on Si or Ge. On Ge, counting a later comparison, six of the seven contacts that were calculated under 0.35 eV measure 0.49 to 0.60. The ordered alloys, InAs, GaSb, AlSb, AlP, BP, BAs, BeTe, CdSe, the polar faces of CdS, compound contacts on any of these but Si and Ge, hole barriers, interface energies and the effect of changing the face are unchecked.", "properties": {"electron barrier": {"bar": "missed, with an error in a change of 0.42 eV, against a bar of 0.40 and 1.50 for predicting no change, once two partly finished cases are counted", "least_change_taken_as_resolved": "0.45 eV"}}, "failed": {"a barrier's change between two contacts on one III–V crystal": "an error in a change of 0.22 eV, against a bar of 0.40 and 0.17 for predicting no change", "a barrier's change between two nitrides or other such compounds on Si or Ge": "an error in a change of 0.36 eV, against a bar of 0.40 and 0.26 for predicting no change"}}, "notes": ["with one cell, the barrier is that of the arrangement found, and another search could give a different one", "every interface is clean and at 0 K; the search lets the outer 3 to 4 Å of each crystal mix, which for a reactive metal can take up most or all of the contact, as that may be only 11 Å thick", "the search is short and can miss the lowest arrangement, and the barriers have no image lowering or band bending", "the k-mesh is shifted to leave out the zone's centre, so states at a band's very edge aren't sampled; a negative barrier means that the Fermi level lies in the band, and its size is rough", "VASP supplied the band edges' small steps from the k-mesh to the true extrema, and the spin–orbit shift"], "caution": "Some of these results are doubtful; see the notes after them.", "electron_barrier_eV": 0.94, "hole_barrier_eV": 1.0, "hse06_band_gap_eV": 1.95, "interface_energy_J_per_m2": 1.26, "interface_energy_with_no_reservoir_J_per_m2": 2.35, "values_are": "means over the cells", "cells_without_a_result": 0, "barrier_standard_error_eV": 0.24, "barrier_standard_error_is": "from the difference between a cell's two interfaces", "chemical_potentials_against_the_elements_eV": {"B": -0.48, "P": -0.48, "Zr": -0.99, "Si": -0.99}, "cells": [{"contact_face": "(100)", "contact_strains_percent": [3.8, -1.9], "area_angstrom2": 61.6, "formula": "B60P65Si18Zr24", "electron_barrier_eV": 0.94, "hole_barrier_eV": 1.0, "interface_energy_J_per_m2": 1.26, "rough_electron_barriers_at_the_semiconductors_upper_and_lower_faces_from_the_field_in_its_middle_eV": [0.71, 1.18], "k_mesh": [4, 4, 1], "largest_force_eV_per_angstrom": 0.111, "relaxation_settled": true, "thickest_mixed_layer_angstrom": 0.0, "contact_atoms": 42, "contact_atoms_over_3.6_angstrom_from_the_semiconductors": 25, "structure_from_the_learned_potential": {"lattice_angstrom": [[6.409, 0.0, 0.0], [0.0, 9.614, 0.0], [0.703, 3.779, 36.785]], "species": ["Si", "Si", "Si", "Si", "Si", "Si", "Zr", "Zr", "Zr", "Zr", "Zr", "Zr", "P", "P", "P", "P", "P", "B", "B", "B", "B", "B", "B", "P", "P", "P", "P", "P", "P", "B", "B", "B", "B", "B", "B", "P", "P", "P", "P", "P", "P", "B", "B", "B", "B", "B", "B", "P", "P", "P", "P", "P", "P", "B", "B", "B", "B", "B", "B", "P", "P", "P", "P", "P", "P", "B", "B", "B", "B", "B", "B", "P", "P", "P", "P", "P", "P", "B", "B", "B", "B", "B", "B", "P", "P", "P", "P", "P", "P", "B", "B", "B", "B", "B", "B", "P", "P", "P", "P", "P", "P", "B", "B", "B", "B", "B", "B", "P", "P", "P", "P", "P", "P", "B", "B", "B", "B", "B", "B", "P", "P", "P", "P", "P", "P", "B", "B", "B", "B", "B", "B", "P", "P", "P", "P", "P", "P", "Zr", "Zr", "Zr", "Zr", "Zr", "Zr", "Si", "Si", "Si", "Si", "Si", "Si", "Zr", "Zr", "Zr", "Zr", "Zr", "Zr", "Si", "Si", "Si", "Si", "Si", "Si", "Zr", "Zr", "Zr", "Zr", "Zr", "Zr"], "cartesian_positions_angstrom": [[0.892, 4.256, -16.264], [2.993, 1.003, -16.183], [5.134, 7.477, -16.133], [5.059, 4.958, -15.696], [0.768, 1.827, -15.623], [2.936, 8.149, -15.58], [0.866, 6.614, -14.757], [3.006, 3.364, -14.718], [5.048, 0.234, -14.435], [1.762, 0.179, -13.707], [6.277, 3.753, -13.637], [4.28, 6.25, -13.464], [2.003, 5.018, -12.985], [6.369, 7.991, -12.63], [3.34, 1.859, -12.524], [6.374, 1.585, -12.389], [3.165, 8.14, -12.323], [5.49, 4.8, -11.38], [1.647, 1.579, -11.35], [4.83, 8.046, -11.319], [1.522, 8.046, -11.297], [1.015, 4.793, -11.295], [4.822, 1.583, -11.254], [4.873, 6.362, -10.276], [4.892, 3.258, -10.242], [1.58, 3.218, -10.241], [1.508, 6.39, -10.234], [1.59, 0.012, -10.157], [4.809, 9.615, -10.155], [3.199, 6.356, -9.171], [3.23, 3.252, -9.145], [3.201, 9.594, -9.055], [0.021, 3.179, -9.037], [6.4, 6.444, -9.029], [6.406, 0.025, -9.024], [3.204, 7.972, -7.972], [3.213, 1.625, -7.972], [3.206, 4.808, -7.966], [0.006, 4.809, -7.932], [6.404, 8.024, -7.911], [6.409, 1.613, -7.901], [4.803, 4.808, -6.809], [1.612, 4.811, -6.807], [1.612, 7.999, -6.806], [1.618, 1.611, -6.804], [4.795, 8.005, -6.802], [4.798, 1.612, -6.798], [1.609, 3.209, -5.67], [1.608, 6.406, -5.666], [1.618, -0.001, -5.678], [4.801, 3.21, -5.666], [4.805, 6.406, -5.668], [4.794, 0.001, -5.674], [3.206, 0.0, -4.53], [3.204, 3.208, -4.53], [3.206, 6.408, -4.531], [6.41, -0.001, -4.545], [6.41, 3.207, -4.536], [6.41, 6.408, -4.535], [3.205, 1.602, -3.399], [3.205, 4.807, -3.399], [3.205, 8.012, -3.399], [6.409, 1.602, -3.399], [6.409, 4.807, -3.399], [6.409, 8.012, -3.399], [4.807, 8.012, -2.266], [4.807, 1.602, -2.266], [4.807, 4.807, -2.266], [1.602, 8.012, -2.266], [1.602, 1.602, -2.266], [1.602, 4.807, -2.266], [4.807, 9.614, -1.133], [4.807, 3.205, -1.133], [4.807, 6.409, -1.133], [1.602, 9.614, -1.133], [1.602, 3.205, -1.133], [1.602, 6.409, -1.133], [0.0, 6.409, 0.0], [0.0, 0.0, 0.0], [0.0, 3.205, 0.0], [3.205, 6.409, 0.0], [3.205, 0.0, 0.0], [3.205, 3.205, 0.0], [0.0, 8.012, 1.133], [0.0, 1.602, 1.133], [0.0, 4.807, 1.133], [3.205, 8.012, 1.133], [3.205, 1.602, 1.133], [3.205, 4.807, 1.133], [1.602, 4.807, 2.266], [1.602, 8.012, 2.266], [1.602, 1.602, 2.266], [4.807, 4.807, 2.266], [4.807, 8.012, 2.266], [4.807, 1.602, 2.266], [1.602, 6.409, 3.399], [1.602, 0.0, 3.399], [1.602, 3.205, 3.399], [4.807, 6.409, 3.399], [4.807, 0.0, 3.399], [4.807, 3.205, 3.399], [3.197, 3.206, 4.532], [3.203, 6.419, 4.532], [3.204, -0.0, 4.538], [0.008, 3.204, 4.532], [-0.0, 6.409, 4.538], [0.001, -0.009, 4.532], [3.195, 4.816, 5.65], [3.204, 8.016, 5.685], [3.2, 1.602, 5.67], [0.004, 4.805, 5.671], [-0.003, 8.007, 5.683], [0.008, 1.591, 5.652], [4.786, 4.796, 6.771], [4.825, 1.612, 6.772], [1.616, 4.826, 6.813], [1.598, 8.013, 6.825], [1.59, 1.578, 6.815], [4.806, 8.012, 6.832], [4.804, 3.204, 7.894], [1.599, 3.203, 7.903], [4.816, 6.352, 7.928], [4.798, 0.057, 7.932], [1.614, 6.435, 7.981], [1.588, 9.586, 7.994], [0.009, 3.296, 9.024], [3.188, 3.113, 9.028], [6.398, 6.396, 9.085], [3.221, 0.006, 9.09], [3.242, 6.381, 9.101], [6.365, 0.034, 9.112], [3.234, 4.664, 10.117], [6.341, 1.766, 10.138], [5.957, 7.955, 10.198], [3.68, 8.051, 10.203], [3.058, 1.535, 10.387], [0.109, 4.854, 10.385], [4.75, 3.206, 11.635], [2.478, 6.37, 11.754], [0.623, 0.053, 11.796], [1.534, 3.181, 12.325], [3.657, 9.583, 12.607], [5.81, 6.412, 12.619], [3.731, 4.838, 13.589], [5.839, 1.64, 13.598], [1.588, 8.027, 13.648], [3.571, 2.356, 14.083], [5.746, 8.743, 14.135], [1.45, 5.476, 14.13], [5.802, 3.961, 15.083], [1.536, 0.778, 15.099], [3.672, 7.156, 15.091], [2.592, 3.956, 16.109], [4.717, 0.771, 16.1], [0.454, 7.154, 16.119], [0.403, 2.347, 17.07], [2.542, 8.741, 17.069], [4.683, 5.52, 17.069], [0.501, 4.808, 17.666], [2.632, 1.629, 17.657], [4.776, 8.022, 17.646], [4.724, 3.179, 18.624], [0.443, 9.626, 18.595], [2.594, 6.375, 18.598], [1.502, 3.199, 19.656], [3.673, 9.615, 19.607], [5.78, 6.365, 19.633]]}, "structure_relaxed_in_r2scan": {"lattice_angstrom": [[6.409, 0.0, 0.0], [0.0, 9.614, 0.0], [0.68, 3.747, 36.712]], "species": ["Si", "Si", "Si", "Si", "Si", "Si", "Zr", "Zr", "Zr", "Zr", "Zr", "Zr", "P", "P", "P", "P", "P", "B", "B", "B", "B", "B", "B", "P", "P", "P", "P", "P", "P", "B", "B", "B", "B", "B", "B", "P", "P", "P", "P", "P", "P", "B", "B", "B", "B", "B", "B", "P", "P", "P", "P", "P", "P", "B", "B", "B", "B", "B", "B", "P", "P", "P", "P", "P", "P", "B", "B", "B", "B", "B", "B", "P", "P", "P", "P", "P", "P", "B", "B", "B", "B", "B", "B", "P", "P", "P", "P", "P", "P", "B", "B", "B", "B", "B", "B", "P", "P", "P", "P", "P", "P", "B", "B", "B", "B", "B", "B", "P", "P", "P", "P", "P", "P", "B", "B", "B", "B", "B", "B", "P", "P", "P", "P", "P", "P", "B", "B", "B", "B", "B", "B", "P", "P", "P", "P", "P", "P", "Zr", "Zr", "Zr", "Zr", "Zr", "Zr", "Si", "Si", "Si", "Si", "Si", "Si", "Zr", "Zr", "Zr", "Zr", "Zr", "Zr", "Si", "Si", "Si", "Si", "Si", "Si", "Zr", "Zr", "Zr", "Zr", "Zr", "Zr"], "cartesian_positions_angstrom": [[0.884, 4.28, -16.261], [3.002, 1.027, -16.2], [5.147, 7.506, -16.143], [5.055, 4.991, -15.673], [0.782, 1.868, -15.628], [2.944, 8.169, -15.574], [0.87, 6.604, -14.77], [3.005, 3.38, -14.728], [5.114, 0.252, -14.545], [1.803, 0.219, -13.735], [6.208, 3.819, -13.547], [4.284, 6.246, -13.418], [1.992, 5.001, -12.993], [6.38, 7.993, -12.624], [3.373, 1.831, -12.549], [6.41, 1.584, -12.412], [3.099, 8.134, -12.329], [5.477, 4.826, -11.388], [1.675, 1.567, -11.355], [4.804, 8.053, -11.36], [1.492, 7.994, -11.272], [1.009, 4.786, -11.295], [4.838, 1.591, -11.28], [4.869, 6.375, -10.273], [4.893, 3.261, -10.26], [1.582, 3.207, -10.244], [1.49, 6.368, -10.207], [1.587, -0.007, -10.17], [4.809, 9.611, -10.182], [3.195, 6.357, -9.165], [3.23, 3.238, -9.149], [3.204, 9.588, -9.062], [0.018, 3.175, -9.047], [6.385, 6.441, -9.013], [6.402, 0.017, -9.035], [3.204, 7.974, -7.971], [3.215, 1.616, -7.976], [3.206, 4.801, -7.972], [-0.005, 4.802, -7.933], [6.402, 8.025, -7.906], [6.404, 1.606, -7.911], [4.8, 4.8, -6.809], [1.607, 4.809, -6.813], [1.612, 8.002, -6.804], [1.617, 1.608, -6.811], [4.792, 8.005, -6.799], [4.796, 1.605, -6.8], [1.606, 3.206, -5.674], [1.606, 6.406, -5.67], [1.618, 0.0, -5.677], [4.798, 3.205, -5.668], [4.804, 6.403, -5.671], [4.792, -0.002, -5.672], [3.204, 0.001, -4.527], [3.202, 3.206, -4.53], [3.205, 6.407, -4.532], [6.41, -0.001, -4.543], [6.408, 3.205, -4.537], [6.409, 6.406, -4.534], [3.205, 1.602, -3.399], [3.205, 4.807, -3.399], [3.205, 8.012, -3.399], [6.409, 1.602, -3.399], [6.409, 4.807, -3.399], [6.409, 8.012, -3.399], [4.807, 8.012, -2.266], [4.807, 1.602, -2.266], [4.807, 4.807, -2.266], [1.602, 8.012, -2.266], [1.602, 1.602, -2.266], [1.602, 4.807, -2.266], [4.807, 9.614, -1.133], [4.807, 3.205, -1.133], [4.807, 6.409, -1.133], [1.602, 9.614, -1.133], [1.602, 3.205, -1.133], [1.602, 6.409, -1.133], [0.0, 6.409, 0.0], [0.0, 0.0, 0.0], [0.0, 3.205, 0.0], [3.205, 6.409, 0.0], [3.205, 0.0, 0.0], [3.205, 3.205, 0.0], [0.0, 8.012, 1.133], [0.0, 1.602, 1.133], [0.0, 4.807, 1.133], [3.205, 8.012, 1.133], [3.205, 1.602, 1.133], [3.205, 4.807, 1.133], [1.602, 4.807, 2.266], [1.602, 8.012, 2.266], [1.602, 1.602, 2.266], [4.807, 4.807, 2.266], [4.807, 8.012, 2.266], [4.807, 1.602, 2.266], [1.602, 6.409, 3.399], [1.602, 0.0, 3.399], [1.602, 3.205, 3.399], [4.807, 6.409, 3.399], [4.807, 0.0, 3.399], [4.807, 3.205, 3.399], [3.199, 3.205, 4.535], [3.206, 6.416, 4.534], [3.205, 0.002, 4.542], [0.008, 3.202, 4.537], [-0.0, 6.408, 4.543], [-0.0, -0.005, 4.535], [3.198, 4.814, 5.656], [3.206, 8.015, 5.683], [3.202, 1.606, 5.678], [0.005, 4.803, 5.677], [-0.001, 8.011, 5.682], [0.011, 1.593, 5.663], [4.786, 4.794, 6.784], [4.828, 1.614, 6.786], [1.619, 4.82, 6.816], [1.602, 8.012, 6.82], [1.596, 1.587, 6.824], [4.808, 8.013, 6.831], [4.804, 3.203, 7.928], [1.601, 3.207, 7.924], [4.81, 6.365, 7.93], [4.808, 0.047, 7.938], [1.605, 6.431, 7.974], [1.611, 9.586, 7.986], [0.019, 3.318, 9.061], [3.18, 3.096, 9.07], [6.391, 6.39, 9.085], [3.238, 0.003, 9.11], [3.229, 6.377, 9.104], [6.395, 0.039, 9.106], [3.204, 4.673, 10.133], [6.395, 1.761, 10.152], [6.002, 7.97, 10.163], [3.671, 8.039, 10.214], [3.043, 1.508, 10.406], [0.117, 4.897, 10.413], [4.748, 3.197, 11.627], [2.468, 6.353, 11.756], [0.63, 0.038, 11.786], [1.524, 3.202, 12.484], [3.625, 9.582, 12.622], [5.785, 6.415, 12.64], [3.702, 4.823, 13.58], [5.831, 1.614, 13.598], [1.561, 7.993, 13.64], [3.572, 2.37, 14.097], [5.73, 8.759, 14.134], [1.427, 5.504, 14.154], [5.794, 3.956, 15.039], [1.546, 0.762, 15.053], [3.658, 7.148, 15.061], [2.587, 3.97, 16.116], [4.72, 0.768, 16.109], [0.444, 7.173, 16.13], [0.398, 2.344, 17.021], [2.539, 8.747, 17.028], [4.672, 5.53, 17.028], [0.481, 4.814, 17.628], [2.618, 1.627, 17.621], [4.758, 8.023, 17.624], [4.702, 3.175, 18.538], [0.424, 9.625, 18.524], [2.567, 6.381, 18.527], [1.483, 3.202, 19.612], [3.643, 9.61, 19.571], [5.737, 6.364, 19.606]]}}], "notes_on_the_results": {"notes": ["in cell 1 the two interfaces together are rich in the semiconductor's anions, as the search could choose among a face's endings and add atoms; a real contact with fewer to draw on could have another barrier", "the search could add or remove atoms at the chemical potentials given, as if from a reservoir, and the interface energy includes what that gained; had the two crystals been their only source, with pure elements left over, the same cells would give 2.35 J/m², or less if those elements reacted in turn"]}, "run_times": ["structure search with the learned potential PET-MAD, 2 runs (144 to 167 atoms): 834 to 1,116 s each on 16 vCPUs (AMD EPYC).", "r²SCAN relaxation in our DFT code (167 atoms): 100 s on 16 vCPUs (AMD EPYC).", "r²SCAN single point in our DFT code (167 atoms): 582 s on 16 vCPUs (Intel Xeon)."]}